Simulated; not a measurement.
{"formula": "C13H15BrNO5Re", "space_group": "P-1", "property": "refractive index and optical absorption", "method": {"name": "r²SCAN+rVV10 by independent particles, moved to HSE06's gap, without excitons, local fields, phonons or spin–orbit coupling", "program": "dft", "known_error": "In our tests on three crystals of molecules or rare-gas atoms the refractive index was 6 to 9% too high, partly because their relaxed cells are denser than the measured ones."}, "notes": ["If p, d or f levels of Re form a band edge, spin–orbit coupling mixes them, which can brighten a weak or forbidden transition, though not one that parity forbids.", "The onsets rest on HSE06's gap, which is too narrow in such crystals, and leave out excitons, which lower a real edge and so take back much of that error, or reverse it. In our two tests, that gap lay 0.3 and 0.4 eV above the measured edge of absorption.", "Coordinates of k are in the reciprocal axes of the conventional cell.", "The remaining notes are on the crystal's structure and ground state.", "In a crystal of molecules, the gap in r²SCAN+rVV10 was typically 35 to 45% narrower than by G₀W₀ in our tests.", "With spin–orbit coupling a gap in r²SCAN+rVV10 is usually too narrow, so it needn't be nearer the real one than the gap without."], "caution": "Some of these results are doubtful; see the notes after them.", "structure": {"cell": {"a": 8.89, "b": 9.009, "c": 10.685, "alpha": 75.86, "beta": 67.23, "gamma": 75.43}, "sites": [["N", "2i", 0.1438, 0.0069, 0.1765], ["H", "2i", 0.0497, 0.8604, 0.8856], ["H", "2i", 0.0775, 0.3748, 0.0183], ["H", "2i", 0.2361, 0.7473, 0.717], ["H", "2i", 0.3382, 0.4884, 0.7802], ["H", "2i", 0.2691, 0.3483, 0.3677], ["H", "2i", 0.3047, 0.731, 0.5425], ["H", "2i", 0.3109, 0.6463, 0.3384], ["H", "2i", 0.3614, 0.3639, 0.0222], ["H", "2i", 0.3845, 0.4587, 0.6087], ["H", "2i", 0.4475, 0.357, 0.2147], ["H", "2i", 0.4277, 0.8763, 0.3121], ["H", "2i", 0.459, 0.8846, 0.65], ["H", "2i", 0.5019, 0.1145, 0.1228], ["H", "2i", 0.4709, 0.7894, 0.167], ["H", "2i", 0.4377, 0.1945, 0.5037], ["Re", "2i", 0.0292, 0.801, 0.2719], ["C", "2i", 0.0374, 0.3976, 0.6505], ["C", "2i", 0.1, 0.1161, 0.5647], ["C", "2i", 0.0701, 0.14, 0.1182], ["C", "2i", 0.1579, 0.1329, 0.7826], ["C", "2i", 0.1431, 0.2706, 0.0631], ["C", "2i", 0.3006, 0.2632, 0.0642], ["C", "2i", 0.2957, -0.0001, 0.1786], ["C", "2i", 0.3425, 0.705, 0.6322], ["C", "2i", 0.4, 0.5296, 0.6706], ["C", "2i", 0.3784, 0.1253, 0.1214], ["C", "2i", 0.3726, 0.8515, 0.2458], ["C", "2i", 0.4014, 0.3509, 0.3265], ["C", "2i", 0.4935, 0.7783, 0.6064], ["O", "2i", 0.0736, 0.5195, 0.6069], ["O", "2i", 0.1799, 0.0631, 0.4657], ["O", "2i", 0.2762, 0.087, 0.8124], ["O", "2i", 0.2504, 0.7566, 0.3264], ["O", "2i", 0.4246, 0.4888, 0.3568], ["Br", "2i", 0.2391, 0.6873, 0.0478]], "relaxed_in": "r²SCAN+rVV10", "starting_structure": "a measured one from the Crystallography Open Database"}, "values": {"refractive_index_at_long_wavelengths": 1.81, "electronic_permittivity": 3.28, "refractive_index_at_589_nm": 1.87, "refractive_index_at_589_nm_by_polarisation": {"at 24° from c": 1.81, "along a": 1.86, "nearly perpendicular to the ac plane": 1.93}, "birefringence_at_long_wavelengths": 0.105, "birefringence_at_589_nm": 0.119, "abbe_number": 20, "onset_of_direct_absorption_at_1_per_μm_eV": 3.91, "onset_above_band_gap_eV": 0.06, "onset_of_direct_absorption_at_10_per_μm_eV": 3.93, "direct_absorption_at_589_nm_per_μm": 0, "efficiency_of_an_ideal_solar_cell_0.5_μm_thick_by_direct_absorption_percent": 0.1}, "ground_state": {"method": "r²SCAN+rVV10", "program": "dft", "energy_above_hull_meV_per_atom": 204, "magnetic_order": "none"}, "notes_on_the_results": {"notes": ["Every transition is moved up by 0.80 eV, which makes the least direct gap 3.91 eV, as in HSE06. The band gap in HSE06 is 3.85 eV, and without phonons nothing is absorbed between the two.", "The transition across r²SCAN+rVV10's least direct gap, at the zone-boundary point k = (0.5, 0.5, 0.5), is forbidden or nearly so: its Kane energy 2|p|²/m is under 0.01 eV. The first transition at that point whose mean Kane energy is 1 eV or more lies 0.95 eV higher. But absorption is strong just above that gap, so the transition across the least direct gap doesn't describe the edge.", "The polarisations' onsets lie close together: their spread, from where one reaches 1 per μm to where all do, is 0.06 eV.", "Up to 11 eV, the mean ε₂, smoothed by 0.1 eV, has 5 peaks, of which the lowest in energy and the most prominent are 0.81 at 4.0 eV, 3.8 at 5.1 eV, 3.2 at 5.8 eV and 3.7 at 6.6 eV.", "Spin–orbit coupling, which is left out, narrows the least direct gap by 0.14 eV, and may move the onsets by as much.", "The remaining notes are on the crystal's structure and ground state.", "Its volume ends 7% smaller than in the measured structure from which it began. The calculation leaves out thermal and zero-point expansion."]}, "run_times": {"this_property": ["HSE06 single point with band energies (72 atoms, 8 k-points, bands at 5 k-points): 61 s on 32 vCPUs (Intel Xeon).", "r²SCAN+rVV10 single point with independent-particle optics (72 atoms, 36 k-points, 313 bands, k·p interpolation between the k-points): 2.1 min on 16 vCPUs (Intel Xeon).", "r²SCAN+rVV10 single point with independent-particle optics (72 atoms, 36 k-points, 1 k-point for the optics, 112 empty bands): 83 s on 16 vCPUs (Intel Xeon).", "Together these used 88 vCPU-minutes."]}}